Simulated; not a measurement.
{"fragment": "cyclo[C(CH(CH3)2)CHCH2C(CH3)CHCH]", "formula": "C10H15", "face": "Ru(10-15)", "about": "Part of a network of reactions for the thermal atomic layer deposition of Ru on itself. The slab was cut from the crystal at rev-vdW-DF2's lattice (a = 2.711, c = 4.276 Å), and is 7.2 Å thick, with its lowest 50% of atoms held. It has narrow (0001) terraces, between steps of both close-packed sorts. In rev-vdW-DF2's tests of this slab with Cl, CO and an adatom, a finer k-mesh than the energies' moved an energy of adsorption by up to 0.01 eV (0.6%), a wider cell (where the site was the same) by 0.01 eV (0.6%), and more held layers by 0.13 eV (7.0%), where the percentages are of those energies' mean size.", "method": "Plane-wave PAW DFT. rev-vdW-DF2 made the structures and vibrations, from starts that learned potentials proposed, and r²SCAN+rVV10, optB88-vdW and RPBE are single points on those structures. optB88-vdW is close kin to rev-vdW-DF2, so their agreement shows little, and RPBE has no dispersion, so it binds large fragments too weakly. A star marks what is adsorbed. Each fragment is alone in its cell on a clean face, where a film that grows is crowded and rough. Energies are electronic, with no zero-point energy unless they say so. The slab is Ru100, with its lowest 50 atoms held, in a cell of 1.69 nm² by 25 Å, with a dipole correction. Its k-mesh is 2×2 shifted for structures and 2×2 shifted for energies, which are extrapolated from a Gaussian smearing of 0.2 eV. Each energy had a search for lower electronic states. rev-vdW-DF2's also tested for a magnet, and the other methods have spin only where it found one. Free molecules and solids were relaxed in rev-vdW-DF2 too, in cells and meshes of their own, and each method has one cutoff for them and the slab. Atoms count as bonded within 1.22 times the sum of their covalent radii plus 0.1 Å, and hollows of different stacking aren't told apart. Wavenumbers are with the slab held still, so by the reduced mass the stretch of a bond to one of its atoms is too low, by up to about half where that atom is much the lighter.", "search": "The learned potential PET-MAD relaxed 112 starts, which were made by docking it at random sites. It then tried 96 changes to the lowest. Another learned potential relaxed 144 more starts. DFT relaxed 4 of the proposed structures.", "known_errors": ["Against 9 binding energies of H, O and small molecules on Ru, Rh and Ir, derived from measurements, the mean absolute error was 0.33 eV (29% of the mean size) in rev-vdW-DF2, 0.49 (43%) in r²SCAN+rVV10, 0.33 (29%) in optB88-vdW and 0.29 (25%) in RPBE. In rev-vdW-DF2, all of them were too strong. RPBE's error is mostly that of NH₃ and two alkanes, which it binds too weakly or not at all. In rev-vdW-DF2, 7 differences between them of over 0.2 eV (0.61 on average) were 25% off, and 100% had the right sign. So rev-vdW-DF2 missed our pass mark (0.2 eV and 25%, with differences under 50% off and 85% right in sign). Trends between faces are barely tested. No measured case had a halogen, a precursor or a large ligand, or was on Mo or a compound.", "A random 75 early fragments were searched again, about three times as hard and from another seed. In rev-vdW-DF2 that found a state over 0.1 eV lower (3% of a mean formation energy) in 6 of them, by at most 0.8 eV. The larger ones among them had had about 50 to 65 starts on PET-MAD, where later ones have 112."], "first_starts_that_became_something_else_on_PET-MAD": {"cyclo[C(CH(CH3)2)CCHC(CH3)CH2CH]* + H*": 6, "cyclo[C(CH(CH3)2)CHCC(CH3)CH2CH]* + H*": 6, "cyclo[C(CH(CH3)2)CCH2C(CH3)CHCH]* + H*": 1, "cyclo[C(C)(CH3)CH2CHC(CH(CH3)2)CH]* + H*": 1, "others": 1}, "formation_energy_eV": {"reaction": "10 CH4(g) → cyclo[C(CH(CH3)2)CHCH2C(CH3)CHCH]* + 12.5 H2(g)", "rev-vdW-DF2": 5.57, "r²SCAN+rVV10": 6.25, "optB88-vdW": 5.61, "RPBE": 9.19, "range": "3.62 eV, 54% of their mean size (0.68 eV without RPBE)", "signs": "agree"}, "in_rev-vdW-DF2": {"bonded": "C to 1 Ru (×5); H to 1 Ru", "bonds_to_the_slab_Å": {"C5–Ru(s)": [2.23], "C6–Ru(s)": [2.14], "C10–Ru(s)": [2.15], "C13–Ru(s)": [2.54], "H15–Ru(s)": [2.01], "C21–Ru(s)": [2.19]}, "own_bonds_Å": {"C1–C5": 1.51, "C5–C6": 1.43, "C6–C8": 1.43, "C8–C10": 1.44, "C10–C11": 1.52, "C11–C13": 1.53, "C11–C17": 1.54, "C10–C21": 1.44, "C5–C23": 1.52, "C21–C23": 1.52}, "bader_charge_e": -0.27, "bader_charges_e": {"C1": 0.03, "C5": -0.09, "C6": -0.12, "C8": -0.1, "C10": -0.1, "C11": 0.09, "C13": -0.06, "C17": 0.03, "C21": -0.12, "C23": 0.05}, "work_function_eV": {"clean": 4.87, "with_it": 4.16}, "d_band_centre_of_the_bonded_atoms_when_clean_eV": -1.33, "largest_move_of_a_slab_atom_Å": 0.07, "wavenumbers_cm-1": "24 53 80 86 131 167 188 209 219 248 259 283 312 339 357 379 393 440 503 523 554 639 671 734 772 813 843 873 889 899 929 940 953 983 1009 1047 1063 1089 1114 1135 1155 1164 1226 1259 1268 1285 1293 1334 1355 1356 1386 1394 1400 1405 1415 1430 1441 1445 1456 1485 2549 2797 2823 2847 2873 2900 2928 2936 2961 2985 3002 3011 3035 3037 3058", "poses_and_their_eV_above_it_on_the_structures_mesh": [["C to 1 Ru (×5); H to 1 Ru", 0.0], ["C to 1 Ru (×6)", 0.03], ["C to 1 Ru (×5)", 0.06]], "structure_Å": "C1 0.00 0.00 2.51; H2 0.16 -0.01 3.61; H3 -0.95 0.53 2.32; H4 0.81 0.59 2.06; C5 -0.02 -1.41 1.98; C6 -1.26 -2.14 1.97; H7 -2.21 -1.65 2.21; C8 -1.24 -3.55 1.75; H9 -2.20 -4.07 1.66; C10 -0.07 -4.36 1.97; C11 -0.28 -5.75 2.57; H12 -1.24 -6.13 2.17; C13 0.80 -6.76 2.20; H14 1.83 -6.33 2.18; H15 0.51 -7.29 1.24; H16 0.85 -7.60 2.92; C17 -0.40 -5.61 4.10; H18 -0.65 -6.58 4.55; H19 0.54 -5.25 4.53; H20 -1.19 -4.89 4.36; C21 1.19 -3.67 1.93; H22 2.08 -4.22 2.25; C23 1.26 -2.18 2.23; H24 1.53 -2.05 3.30; H25 2.10 -1.71 1.68; Ru(s) -0.79 -1.75 -0.09; Ru(s) 0.49 -4.16 -0.09; Ru(s) 1.80 -6.56 -0.12"}, "run_times": ["a search for a fragment's poses with the learned potential PET-MAD (125 atoms): 1,192 s on 16 vCPUs (Intel Xeon).", "relaxations with a learned potential, and not DFT (125 atoms): 28 s on one shared H100.", "rev-vdW-DF2 relaxation of a slab, 5 runs (100 to 125 atoms): 60 to 1,408 s each on 16 vCPUs (AMD EPYC, Intel Xeon).", "rev-vdW-DF2 single point on a slab, with a search for lower electronic states, 4 runs (100 to 125 atoms): 44 to 1,122 s each on 16 vCPUs (AMD EPYC, Intel Xeon).", "r²SCAN+rVV10 single point on a slab, with a search for lower electronic states, 2 runs (100 to 125 atoms): 226 to 358 s each on 16 vCPUs (AMD EPYC).", "optB88-vdW single point on a slab, with a search for lower electronic states, 2 runs (100 to 125 atoms): 54 to 95 s each on 16 vCPUs (AMD EPYC).", "RPBE single point on a slab, with a search for lower electronic states, 2 runs (100 to 125 atoms): 59 to 70 s each on 16 vCPUs (AMD EPYC, Intel Xeon).", "rev-vdW-DF2 force constants of an adsorbate by finite differences in the DFT code, 5 runs (125 atoms): 1,043 to 4,833 s each on 16 vCPUs (AMD EPYC, Intel Xeon)."]}